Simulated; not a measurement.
{"formula": "Mg3WO6", "space_group": "R-3", "property": "point defect", "of": {"defect": "interstitial W"}, "method": {"name": "HSE06 supercell at one k-point, with the atoms held where r²SCAN left them after a search in PBEsol, and corrected for its size", "program": "VASP 6.6.1, with our DFT code for the band gap and the permittivities, and pydefect 0.10.1 for the correction"}, "notes": ["Charges from +6 to 0 were calculated, in a supercell of 80 atoms whose images lie 10.2 Å apart. There, at one mean-value k-point, away from Γ, VASP relaxed 21 defect structures with PBEsol, and then, with r²SCAN, the best at each charge that the defect held. A relaxation stops, often at its first step in the second functional, once it is predicted to gain under 4 meV more in the first or 8 meV in the second, and that gain is counted. One that runs out of steps may have up to 50 meV left. The size correction (after Kumagai and Oba) uses a static permittivity of 15 to 22 by axis.", "Each charge's spin was chosen at a k-point that splits degenerate levels, and in PBEsol unless another came close there, so a higher one may be the true one. Only its likeliest places were calculated, so a lower one may have been missed. Only the nearest neighbours are listed, so longer bonds may be left out.", "In such a compound of W, HSE06's gap may be too wide as well as too narrow, and the levels' depths err with it.", "The remaining notes are on the crystal's structure and ground state.", "In a wide-gap oxide of Ti, V, Nb, Ta, Mo or W, the gap in r²SCAN is typically 0 to 15% below the measured edge of absorption, by our tests.", "With spin–orbit coupling a gap in r²SCAN is usually too narrow, so it needn't be nearer the real one than the gap without."], "values": {"host_band_gap_eV": 4.81, "stable_charges": [6, 4, 2, 1, 0], "further_charges_may_be_stable": true, "transition_levels": [{"charges": "+6/+4", "above_valence_band_eV": 2.25, "below_conduction_band_eV": 2.56}, {"charges": "+4/+2", "above_valence_band_eV": 2.9, "below_conduction_band_eV": 1.9}, {"charges": "+2/+1", "above_valence_band_eV": 3.53, "below_conduction_band_eV": 1.28}, {"charges": "+1/0", "above_valence_band_eV": 4.78, "below_conduction_band_eV": 0.02}]}, "structure": {"cell": {"a": 8.619, "c": 10.155}, "sites": [["Mg", "18f", 0.0423, 0.2698, 0.2075], ["W", "3a", 0, 0, 0], ["W", "3b", 0, 0, 0.5], ["O", "18f", 0.0211, 0.1862, 0.8859], ["O", "18f", 0.0248, 0.1979, 0.3974]], "relaxed_in": "r²SCAN", "starting_structure": "a calculated one from the Alexandria database"}, "ground_state": {"method": "r²SCAN", "program": "our DFT code", "energy_above_hull_meV_per_atom": 33, "magnetic_order": "none"}, "notes_on_the_results": {"notes": ["VASP then ran HSE06 on seven of the defect's structures and on the perfect cell, with the atoms held. Those are the states that were stable in r²SCAN or might become so, with any other spin that lay lowest in PBEsol but that neither of the two could hold, and the hybrid hasn't tested any other charge. The valence-band top is the perfect cell's highest level, moved by r²SCAN's step from its k-point to the true top, and the gap of 4.8 eV is HSE06's by our DFT code. These values leave out spin–orbit coupling, which narrows the ground state's gap by 0.10 eV.", "As the Fermi level rises through the gap, the defect's charge goes from +6 to +4, then +2, then +1, then 0. (+6/+4) lies 2.25 eV above the valence-band top and 2.56 eV below the conduction-band bottom. It takes more than one electron at once (negative U), and there the charge +5 lies 0.16 eV higher. (+4/+2) lies 2.90 eV above the valence-band top and 1.90 eV below the conduction-band bottom. It takes more than one electron at once, but there the charge +3 lies 0.01 eV higher, so near that a negative U isn't shown. (+2/+1) lies 3.53 eV above the valence-band top and 1.28 eV below the conduction-band bottom. (+1/0) lies 4.78 eV above the valence-band top and 0.02 eV below the conduction-band bottom. No negative state was found to be stable in the gap.", "Counting from the valence-band top, the study from r²SCAN's energies, in the same gap, has (+6/+4) at 2.32 eV; (+4/+2) at 2.93 eV; (+2/+1) at 3.77 eV; (+1/0) at 4.46 eV.", "At a charge of +4, it has 6 O at 1.84 to 2.14 Å, and one Mg atom has moved 0.9 Å away from it. At a charge of +2, with two unpaired electrons and 68% of the atoms' spin on one W, it has 6 O at 2.08 Å and 1 W at 2.44 Å. At a charge of +6, it has 6 O at 1.80 to 2.08 Å, and 2 Mg atoms have moved 0.9 to 1.1 Å away from it. At a charge of +1, with three unpaired electrons and 87% of the atoms' spin on two W, it has 6 O at 2.09 Å and 1 W at 2.42 Å. At a charge of 0, it has 6 O at 2.08 to 2.18 Å, and one Mg atom has moved 0.8 Å away from it.", "Where W has a partly filled d or f shell, its levels are less sure, since its structures and spins come from semilocal functionals, and a hybrid too can misplace such a shell. No run was made at a negative charge, since the search stops where PBEsol shows no level of the defect's own for more electrons, so such a state isn't ruled out. At a charge of +6 the correction for the cell's size is 4.6 eV. It takes the charge as a point, and hasn't been tested here at so high a charge, so what rests on that state is less sure than usual."], "on_the_method": {"known_error": "This sort of defect wasn't checked systematically, but donors' levels deeper than 0.1 eV were 0.3 eV from measured ones on average, and anion vacancies' 0.5 eV."}}, "run_times": {"this_property": ["Our DFT code, r²SCAN single point (20 atoms, 54 k-points): 12 s on 4 vCPUs (AMD EPYC).", "Our DFT code, HSE06 single point with band energies (20 atoms, 3×3×3 k-mesh, bands at 5 k-points): 60 s on 16 vCPUs (AMD EPYC).", "Our DFT code, r²SCAN single point with band energies (20 atoms, 108 k-points, bands at 4 k-points): 12 s on 4 vCPUs (AMD EPYC).", "Our DFT code, r²SCAN DFPT Γ-point phonons, permittivity and Born charges with their ground state (20 atoms, 54 k-points, further k-points of its own for the field's response): 34 s on 16 vCPUs (AMD EPYC).", "pydefect, finite-size charge corrections, 32 runs: 2 to 3 s each on 4 vCPUs (Intel Xeon), summing to 73 s.", "Its runs, timed or not, include those on the perfect crystal, and the semilocal search for the defect's structures."]}}